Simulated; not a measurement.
{"material": "amorphous SiO₂/largely crystalline HfO₂ with an oxide layer of 75% Nb and 25% Th", "family": "dipole layers between amorphous silica and largely crystalline hafnia", "design": {"dopant": "Nb", "codopant": "Th", "share": 25}, "added_cations_1e14_per_cm2": {"Nb": 5.44, "Th": 1.81}, "method": "Learned potentials made this structure. NEP89 quenched the two films, and PET-MAD relaxed them, and then, with every mass set to 25 u, melted the middle of the stack at 5000 K, held it at 3200 K for 4.5 ps, cooled it to 1400 K in 9 ps and then to 100 K, and relaxed it. r²SCAN at 500 eV (PAW, Γ point, dipole correction) then relaxed it for up to 12 steps, towards 0.12 eV/Å. Atoms tagged 0 stayed where the potentials put them, and those tagged 2 moved as one body. The undoped stacks' and crystalline oxides' values were calculated beforehand in the DFT code, with the same PAW files. A threshold shift is the vacuum step of a blank, which is the same stack with a layer of HfO₂, less this stack's.", "check_against_measurements": "This method missed its check: for six elements, differences between mean shifts were 0.32 V off, where 0.25 was allowed and predicting no change gives 0.44. That supports a large change's direction, and not its size. The other quantities are unchecked. No measured shift was compared for Nb. No measured shift was compared for Th.", "limits": "There is no silicon channel, gate metal or fixed charge, and the layer was put at the interface by hand. The potentials have no explicit long-range electrostatics. PET-MAD's energies favour large dipoles more than r²SCAN's do, so it probably exaggerates differences between layers. The slab's free faces can set its gap. The melt's height is fixed by an assumed volume for each oxide, which the added thickness mostly repeats.", "note": "This is one small glass. Its step scatters from glass to glass by 0.6 to 1.2 V, depending on the layer, so only the mean of many is a prediction. A state's shares are as the DFT code divides it among the atoms, and another division would give other shares.", "zero_of_the_shifts": "The blank only adds HfO₂ to HfO₂, which should shift nothing, yet its vacuum step lies 0.26 ± 0.05 V from that of the stack with no layer, for an unknown cause. So the zero of these shifts is unsure by about that much, and those from the blank were mostly more negative than the measured ones. This layer's mean shift is negative from the blank and positive from the stack with no layer, so the calculation doesn't show which way it moves a threshold.", "threshold_shift_of_all_cells_V": {"mean": -0.131, "standard_error": 0.058, "cells": 126, "mean_from_the_stack_with_no_layer": 0.15}, "r2SCAN": {"vacuum_step_hafnia_less_silica_eV": -2.115, "slab_gap_eV": 3.383, "highest_filled_state_shares": {"O": 0.95, "Si": 0.02, "Hf": 0.02, "Nb": 0.02, "Th": 0.0}, "lowest_empty_state_shares": {"O": 0.31, "Si": 0.0, "Hf": 0.05, "Nb": 0.63, "Th": 0.01}, "threshold_shift_V": 0.253, "largest_force_left_eV_per_angstrom": 0.39, "dopants": {"Nb": {"effective_coordination_number": 4.67, "oxygen_bond_angstrom": 1.917, "share_of_its_oxygens_on_Si": 0.12, "share_of_its_oxygens_on_Hf": 0.58}, "Th": {"effective_coordination_number": 5.63, "oxygen_bond_angstrom": 2.338, "share_of_its_oxygens_on_Si": 0.33, "share_of_its_oxygens_on_Hf": 0.42}}, "Si_O_Si_bridges": 44, "oxygens_on_one_Si": 8, "O_O_bonds": 0}, "structure_from_the_learned_potentials": {"cell_angstrom": [10.5, 10.5, 30.0], "elements": "O O O O Si O Si O O O O O Si O O Si Si Si O Si Si O O O Si O Si O O Si O O O Si O O O O O Si Si O O Si O O O O O Si Si O O O O O O Si Si O Si O O O Si Si O O Si O O Si O Hf Hf O O O O O O O O O O O O Hf O O Hf Hf O O O Hf Hf O O Hf O Hf Hf O Hf Hf Hf Hf O O Hf O Hf O O O O O O O O O O Hf O O O O Hf Hf Hf Hf O O O O Hf O Hf O O Hf O O O Nb Nb Nb Th Nb O O O Nb Th O O O O O O O Nb O O O O O O O O", "tags": "010011110010000101000110111100010010000011101100100010111111000110101101212112222211122112221222111211121121112222121111211121222112122222212111111111111111111111111111111", "positions_angstrom": [[7.958, 3.794, 7.749], [6.219, 8.59, 10.132], [5.118, 6.359, 5.448], [9.864, 5.05, 6.198], [2.945, 9.569, 9.694], [0.671, 3.158, 9.861], [3.319, 4.378, 11.056], [10.134, 9.459, 18.845], [9.252, 0.925, 7.9], [0.346, 1.408, 5.767], [4.564, 3.536, 11.677], [6.62, 9.999, 7.762], [1.799, 3.466, 8.711], [5.679, 4.941, 7.537], [5.818, 0.955, 5.589], [1.362, 8.182, 11.647], [1.825, 1.175, 6.444], [6.245, 8.821, 11.749], [1.164, 7.209, 6.655], [4.845, 2.131, 6.14], [5.746, 4.946, 5.905], [6.376, 3.608, 9.78], [6.947, 2.544, 12.002], [1.703, 10.051, 6.45], [0.658, 3.252, 11.493], [8.267, 4.799, 15.758], [7.809, 6.346, 11.964], [6.639, 5.229, 11.756], [5.318, 7.782, 7.778], [0.31, 5.913, 7.229], [3.46, 8.271, 6.104], [1.966, 4.127, 11.901], [8.858, 8.914, 8.929], [5.643, 9.071, 8.711], [2.806, 8.475, 10.897], [2.117, 8.838, 8.529], [7.311, 4.863, 5.44], [4.976, 3.59, 5.388], [1.847, 2.175, 7.732], [2.095, 8.552, 6.93], [9.487, 7.479, 9.566], [0.888, 9.637, 12.178], [7.854, 0.72, 10.152], [9.296, 1.217, 6.27], [8.429, 5.767, 13.362], [3.156, 3.869, 9.502], [4.357, 10.012, 9.029], [9.771, 6.56, 8.255], [8.555, 6.534, 10.53], [6.4, 3.652, 8.221], [5.002, 7.804, 6.178], [8.697, 2.614, 5.694], [0.3, 7.691, 10.521], [8.28, 0.032, 5.721], [10.335, 0.23, 10.099], [8.689, 0.997, 12.807], [3.657, 5.94, 11.233], [9.019, 0.04, 9.226], [7.524, 0.984, 11.725], [1.722, 7.227, 12.915], [6.719, 10.214, 6.125], [3.318, 1.574, 5.867], [5.481, 2.404, 7.65], [0.94, 1.751, 12.068], [0.969, 0.423, 11.2], [8.514, 4.124, 6.252], [2.342, 0.427, 10.31], [6.064, 8.851, 5.5], [6.106, 3.771, 11.329], [7.42, 7.878, 12.329], [1.253, 4.799, 7.962], [8.811, 6.138, 14.932], [6.313, 2.49, 22.788], [8.829, 9.508, 20.456], [7.778, 2.487, 24.181], [3.396, 7.977, 14.729], [10.238, 4.212, 20.958], [1.06, 5.99, 22.791], [1.06, 9.494, 22.788], [1.063, 2.493, 22.798], [9.036, 9.503, 22.59], [3.824, 7.744, 24.547], [7.439, 2.52, 18.675], [5.08, 4.165, 21.015], [4.956, 4.526, 16.859], [6.63, 4.236, 24.61], [3.787, 9.504, 22.592], [1.034, 4.059, 19.257], [0.298, 5.976, 19.088], [3.822, 4.242, 24.558], [5.2, 7.738, 23.081], [7.783, 5.987, 24.18], [7.754, 7.737, 20.679], [1.385, 7.743, 24.6], [9.038, 2.491, 22.599], [5.194, 0.74, 23.08], [8.753, 8.465, 17.122], [10.332, 7.866, 20.863], [5.077, 7.774, 20.961], [10.444, 0.743, 23.083], [4.634, 0.758, 20.986], [1.423, 7.416, 15.365], [0.755, 0.788, 19.133], [6.636, 7.738, 24.606], [1.148, 7.947, 18.846], [3.756, 9.369, 20.514], [7.783, 9.492, 24.177], [3.837, 2.626, 20.498], [10.114, 0.726, 20.884], [2.068, 9.807, 19.586], [2.532, 5.99, 24.177], [6.31, 9.489, 22.791], [2.531, 2.491, 24.185], [9.07, 4.242, 24.554], [4.865, 2.176, 18.838], [1.379, 0.74, 24.609], [6.607, 2.231, 14.88], [7.925, 4.546, 20.002], [3.853, 0.076, 16.818], [1.998, 2.137, 19.905], [9.07, 0.74, 24.555], [2.566, 8.054, 17.192], [7.649, 9.4, 18.662], [4.09, 5.928, 20.487], [6.627, 0.74, 24.606], [10.399, 6.251, 14.872], [3.821, 0.743, 24.554], [1.382, 4.244, 24.612], [10.448, 7.743, 23.078], [8.7, 2.639, 20.357], [6.322, 7.86, 19.144], [10.446, 4.24, 23.086], [5.177, 9.626, 19.157], [9.037, 5.993, 22.594], [9.075, 7.744, 24.547], [3.79, 5.988, 22.594], [2.532, 9.495, 24.175], [3.788, 2.495, 22.599], [5.195, 4.236, 23.085], [2.786, 7.424, 19.968], [6.311, 5.986, 22.795], [9.118, 6.152, 20.385], [5.483, 6.001, 19.038], [3.73, 2.458, 15.286], [0.109, 7.748, 17.039], [3.303, 4.116, 16.154], [3.782, 6.872, 12.95], [6.24, 0.904, 18.901], [8.61, 3.001, 13.888], [4.161, 8.856, 16.283], [2.416, 5.571, 15.494], [10.106, 2.578, 18.912], [2.131, 3.785, 17.56], [5.222, 1.18, 15.561], [6.989, 4.634, 17.796], [2.706, 4.51, 20.227], [9.808, 3.763, 12.159], [8.049, 6.735, 18.349], [6.384, 10.39, 12.075], [0.988, 9.398, 14.902], [5.177, 10.061, 14.763], [5.606, 8.041, 17.109], [0.161, 0.378, 15.626], [6.379, 0.715, 17.087], [4.535, 5.604, 13.85], [10.348, 2.033, 14.835], [9.032, 10.237, 16.193], [1.064, 0.792, 17.171], [4.94, 8.262, 12.477], [8.128, 7.463, 15.544], [7.566, 0.777, 20.446]]}, "structure_after_r2SCAN": {"cell_angstrom": [10.5, 10.5, 30.0], "elements": "O O O O Si O Si O O O O O Si O O Si Si Si O Si Si O O O Si O Si O O Si O O O Si O O O O O Si Si O O Si O O O O O Si Si O O O O O O Si Si O Si O O O Si Si O O Si O O Si O Hf Hf O O O O O O O O O O O O Hf O O Hf Hf O O O Hf Hf O O Hf O Hf Hf O Hf Hf Hf Hf O O Hf O Hf O O O O O O O O O O Hf O O O O Hf Hf Hf Hf O O O O Hf O Hf O O Hf O O O Nb Nb Nb Th Nb O O O Nb Th O O O O O O O Nb O O O O O O O O", "tags": "010011110010000101000110111100010010000011101100100010111111000110101101212112222211122112221222111211121121112222121111211121222112122222212111111111111111111111111111111", "positions_angstrom": [[7.958, 3.794, 7.749], [6.183, 8.551, 10.135], [5.118, 6.359, 5.448], [9.864, 5.05, 6.198], [2.945, 9.591, 9.678], [0.663, 3.129, 9.824], [3.29, 4.382, 11.106], [10.491, 10.146, 18.701], [9.252, 0.925, 7.9], [0.346, 1.408, 5.767], [4.565, 3.566, 11.699], [6.62, 9.999, 7.762], [1.799, 3.466, 8.711], [5.679, 4.941, 7.537], [5.818, 0.955, 5.589], [1.398, 8.216, 11.612], [1.825, 1.175, 6.444], [6.185, 8.714, 11.759], [1.164, 7.209, 6.655], [4.845, 2.131, 6.14], [5.746, 4.946, 5.905], [6.351, 3.723, 9.785], [6.855, 2.421, 11.948], [1.703, 10.051, 6.45], [0.611, 3.246, 11.439], [8.389, 5.091, 15.742], [7.91, 6.317, 11.974], [6.871, 5.03, 11.963], [5.318, 7.782, 7.778], [0.31, 5.913, 7.229], [3.46, 8.271, 6.104], [1.925, 4.078, 11.909], [8.858, 8.914, 8.929], [5.643, 9.071, 8.711], [2.826, 8.494, 10.863], [2.117, 8.838, 8.529], [7.311, 4.863, 5.44], [4.976, 3.59, 5.388], [1.847, 2.175, 7.732], [2.095, 8.552, 6.93], [9.501, 7.482, 9.561], [0.851, 9.655, 12.1], [7.855, 0.653, 10.187], [9.296, 1.217, 6.27], [8.747, 5.933, 13.329], [3.131, 3.922, 9.539], [4.357, 10.012, 9.029], [9.771, 6.56, 8.255], [8.543, 6.532, 10.501], [6.4, 3.652, 8.221], [5.002, 7.804, 6.178], [8.697, 2.614, 5.694], [0.318, 7.65, 10.524], [8.28, 0.032, 5.721], [10.359, 0.244, 10.026], [8.664, 1.055, 12.848], [3.602, 5.925, 11.455], [9.011, 0.034, 9.218], [7.51, 0.898, 11.765], [1.758, 7.399, 12.961], [6.719, 10.214, 6.125], [3.318, 1.574, 5.867], [5.481, 2.404, 7.65], [0.866, 1.752, 12.033], [0.96, 0.441, 11.144], [8.514, 4.124, 6.252], [2.352, 0.459, 10.292], [6.064, 8.851, 5.5], [6.117, 3.724, 11.344], [7.378, 7.792, 12.337], [1.253, 4.799, 7.962], [8.991, 6.383, 14.91], [6.689, 3.166, 22.573], [9.186, 10.124, 20.246], [8.153, 3.163, 23.966], [3.642, 8.286, 14.67], [10.617, 4.857, 20.73], [1.436, 6.666, 22.576], [1.436, 10.17, 22.573], [1.438, 3.169, 22.582], [9.411, 10.179, 22.375], [4.2, 8.42, 24.332], [7.89, 2.989, 18.527], [5.398, 4.871, 20.83], [5.196, 5.112, 16.636], [7.006, 4.911, 24.395], [4.163, 10.18, 22.376], [1.411, 4.72, 18.898], [0.621, 6.626, 18.877], [4.198, 4.918, 24.342], [5.576, 8.414, 22.866], [8.158, 6.663, 23.964], [8.105, 8.362, 20.53], [1.761, 8.418, 24.385], [9.414, 3.167, 22.383], [5.57, 1.416, 22.865], [8.878, 8.898, 16.848], [10.673, 8.491, 20.663], [5.408, 8.408, 20.776], [10.82, 1.419, 22.868], [5.059, 1.464, 20.686], [1.559, 7.876, 15.257], [1.106, 1.435, 18.851], [7.011, 8.414, 24.391], [1.415, 8.595, 18.673], [4.068, 10.0, 20.301], [8.158, 10.168, 23.962], [4.17, 3.343, 20.279], [10.49, 1.437, 20.659], [2.437, 10.485, 19.33], [2.908, 6.666, 23.962], [6.685, 10.165, 22.576], [2.907, 3.167, 23.97], [9.446, 4.918, 24.339], [5.374, 3.074, 18.706], [1.754, 1.416, 24.394], [6.606, 2.627, 14.804], [8.25, 5.099, 19.886], [4.004, 0.427, 16.771], [2.429, 2.81, 19.475], [9.445, 1.415, 24.34], [2.767, 8.408, 17.057], [7.995, 9.942, 18.469], [4.355, 6.6, 20.291], [7.003, 1.416, 24.391], [10.561, 6.578, 15.048], [4.196, 1.419, 24.338], [1.757, 4.92, 24.397], [10.823, 8.419, 22.863], [9.154, 3.242, 20.173], [6.663, 8.446, 19.023], [10.822, 4.915, 22.871], [5.538, 10.218, 19.019], [9.413, 6.669, 22.379], [9.45, 8.42, 24.332], [4.165, 6.664, 22.379], [2.907, 10.171, 23.96], [4.163, 3.171, 22.384], [5.57, 4.912, 22.87], [3.08, 8.133, 19.848], [6.687, 6.662, 22.58], [9.447, 6.74, 20.158], [5.743, 6.623, 18.862], [3.849, 2.856, 15.287], [0.273, 8.406, 16.888], [3.678, 4.701, 15.712], [3.761, 6.759, 13.205], [6.531, 1.548, 18.896], [8.552, 3.189, 13.746], [4.418, 9.234, 16.145], [2.594, 6.048, 14.872], [10.496, 3.247, 18.658], [2.45, 4.708, 17.184], [5.302, 1.552, 15.565], [7.149, 5.078, 17.758], [3.012, 5.165, 20.01], [9.735, 3.814, 11.98], [8.341, 7.238, 18.236], [6.399, 10.27, 12.114], [1.266, 9.826, 14.708], [5.35, 10.424, 14.732], [5.928, 8.564, 16.98], [0.314, 0.786, 15.37], [6.5, 1.28, 17.066], [4.732, 5.446, 13.994], [10.447, 2.432, 14.611], [9.168, 10.638, 15.887], [1.222, 1.305, 16.88], [4.9, 8.081, 12.471], [8.245, 7.743, 15.382], [7.902, 1.338, 20.342]]}, "run_times": ["melt and quench of 2 cells with the learned potential PET-MAD, 64 runs (171 atoms): 2,318 to 5,538 s each on 4 vCPUs (AMD EPYC, Intel Xeon).", "r²SCAN relaxation, 128 runs (171 atoms): 137 to 704 s each on 16 vCPUs (AMD EPYC, Intel Xeon).", "HSE06 single point, 4 runs (171 atoms): 494 to 1,164 s each on 16 vCPUs (AMD EPYC, Intel Xeon)."]}